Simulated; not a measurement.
{"formula": "Ag4AuF5", "space_group": "Immm", "property": "Bader charges", "method": {"name": "r²SCAN, with Bader's analysis of the density", "program": "our DFT code", "known_error": "In our tests on over 100 crystals, our DFT code's and VASP's mean charges of an element differed by 0.01 e in the median, and by about 0.3 e at most, in perchlorates, where our DFT code's match a calculation with all the electrons."}, "notes": ["Sites are numbered by element in the order of the structure's list, and are given only where an element's atoms differ by 0.05 e or more.", "A Bader charge is not an oxidation state: in a salt it's usually smaller, and in an alloy it also counts how the atoms share the space.", "Our own script averages the atoms' charges, and gives any maximum of the density on a bond between two like atoms of a non-metal or metalloid to those atoms.", "Electrons between the atoms, as in an electride, count as an atom's unless the density has a maximum there.", "The values leave out spin–orbit coupling.", "The remaining notes are on the crystal's structure and ground state.", "Without a U, r²SCAN can turn an insulating oxide or halide with moments into a metal.", "r²SCAN can give a metal moments that are too large, or that the real one lacks, and can choose the wrong order."], "structure": {"cell": {"a": 3.292, "b": 7.385, "c": 12.842}, "sites": [["Ag", "4g", 0, 0.2199, 0], ["Ag", "4i", 0, 0, 0.2773], ["Au", "2c", 0.5, 0.5, 0], ["F", "2b", 0, 0.5, 0.5], ["F", "8l", 0, 0.2486, 0.162]], "relaxed_in": "r²SCAN", "starting_structure": "a calculated one from the Alexandria database"}, "values": {"mean_charges_e": {"Ag": 0.85, "Au": 0.03, "F": -0.69}, "charges_of_unlike_sites_e": {"Ag1": 0.9, "Ag2": 0.81, "F1": -0.74, "F2": -0.67}, "mean_basin_volumes_Å3": {"Ag": 17.1, "Au": 21.1, "F": 13.3}}, "ground_state": {"method": "r²SCAN", "program": "our DFT code", "energy_above_hull_meV_per_atom": 119, "magnetic_order": "antiferromagnetic"}, "run_times": {"this_property": ["Our DFT code, r²SCAN single point with Bader charges (20 atoms, 320 k-points, spin-polarised): 66 s on 16 vCPUs (AMD EPYC)."]}}